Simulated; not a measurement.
{"property": "capture of carriers at a defect's level", "host": "monoclinic HfO₂", "formula": "HfO2", "space_group": "P2_1/c", "defect": "N on a site of O next to Sc on a site of Hf", "symbol": "N_O–Sc_Hf", "level": "(0/-1)", "lies_on": "site 2 of O's 2 kinds (3 Hf at a mean 2.08 Å in the crystal)", "method": "Every value is calculated by DFT, and not measured, in our plane-wave PAW DFT code. Each is under its method's name: the screened hybrid HSE06; DD-r²SCAN, which is r²SCAN with a share of 1/ε∞ = 0.22 of unscreened exact exchange; the middle-range hybrid HISS; or plain r²SCAN, whose gap is too narrow. The cell has 144 sites, on r²SCAN's lattice, with one mean-value k-point and smooth cutoffs centred on 510 eV (HSE06 and HISS) and 540 eV (DD-r²SCAN and r²SCAN). Each charge's start came from a search of many sites, shapes and spins in r²SCAN and HSE06, on an earlier build. HSE06 relaxed those starts. To find two states that a downhill path joins, one charge's structure is then given the other charge and relaxed. Each method relaxed both states at those spins, and followed each along the line through the minima, with closed shells kept unpolarised. Lower electronic states were searched for at both minima's structures, and not at the other points. The points take a looser SCF tolerance than the default, which moved a test's energy by under 0.2 meV. Where the carrier leaves its orbital on the defect, the difference of the two curves is extended as a straight line. Levels have Kumagai and Oba's correction (Phys. Rev. B 89, 195205), and count from that method's own band edges. The ions beyond the cell are added, as a second vibration that a point charge displaces, to the relaxation energies, Huang–Rhys factors, light, barriers and cross-sections. Cross-sections follow Alkauskas, Yan and Van de Walle (Phys. Rev. B 90, 075202), on each method's anharmonic curves. All take HSE06's electron–phonon coupling with the bands within 26 meV of the edge, uncorrected for the cell's charge, and a point charge's Sommerfeld factor at HSE06's harmonic mean mass. That analysis is by our own code. There is no spin–orbit coupling, dispersion term, vibrational entropy or narrowing of the gap by vibrations.", "lab_check": {"result": "This kind missed most of the marks that were set before it was compared with measurements. Only its levels passed. The figures are HSE06's, mostly for Si, Ge and GaN, and no gate oxide or silicon nitride was checked.", "levels": "Passed in HSE06 and DD-r²SCAN, and missed in the other two. 55 of 57 were found, and missed by 0.13 eV on average (10% of the gap), and by up to 0.67. DD-r²SCAN's missed by 0.13, HISS's by 0.18 and r²SCAN's by 0.28. Differences within a host missed by 0.14 eV, which is 90% of their mean size, though those over 0.2 eV had the right sign in 93% of pairs. The only three in oxides (Ga₂O₃ and ZnO) were all about 0.4 eV too shallow (34 to 71% of their depth). HSE06's gaps of GaN and AlN are 8% too narrow, and the other hybrids' 5 to 16% too wide. Oxides' gaps may be further off.", "relaxation_energies": "Missed. 20 were too large by 0.17 eV on average (53% of the measured mean), as an offset and not a factor, and the other hybrids' were larger still. In GaN about 0.07 eV of that comes from how the measured ones are defined. Changes within a host were good to 28%, and those over 0.1 eV had the right sign in 96% of pairs. Ten phonon energies were 37% too low, largely as they leave out the ions beyond the cell.", "light": "Missed. All 16 energies were too low, by 0.45 eV on average (17%; DD-r²SCAN's missed by 12% and HISS's by 11%) and by up to 1.3 in ZnO, though changes over 0.2 eV within a host all had the right sign. Ten widths in GaN were within 11% on average, but their order was unreliable.", "cross_sections": "Missed badly. 30 of 44 got a value. The 16 that release under three times their relaxation energy were off by a median factor of 10, and by up to 10⁵. The other 14 were off by a median factor of about 6,000, and by up to 10¹⁰ or more, nearly all too low, as were all 7 at attractive centres.", "barriers": "Missed. The cross-sections' own had a value for only 11, which missed by 0.02 eV on average, or as much as their size. Of the 16 classical barriers on the curves, 8 were under 0.1 eV, and the rest were 0.12 to 2.3 eV. So a high barrier or a small cross-section here doesn't show that the real capture is slow."}, "known_error": "A random sample, of 69 levels of 25 defects, was repeated in HSE06 in a cell about twice as large, at one k-point. In gaps over 2 eV the levels moved by 0.3% of the gap on average, the relaxation energies by 1.5% of their mean and the barriers by 5% of theirs. In narrower gaps those were 1.3%, 7% and 27%, the last mostly in a few cases. Cross-sections typically moved under twofold, but at worst by over 10⁵ (in Ge). By the later, fuller set of those repeats, about one in nine distances between the minima, and one in seven Huang–Rhys factors, moved by 10% or more. Searching 26 crossings in all coordinates changed their barriers by about 20% of their mean, and lowered 5 by over 0.1 eV. In a small cell, VASP's HSE06 repeated 172 sums of the two relaxation energies to 0.3% of their mean in the wider gaps, and to 0.5% in the narrower. In one more it ended in another electronic state, and was 55% higher. A barrier that rests on an extended curve is rough. Searching 61 defects again, with three times the random moves, found a lower state at 7 of their 183 stable charges (4%).", "definitions": "Q is the mass-weighted distance along the straight line from the higher charge's minimum (x = 0) to the lower's (x = 1). A charge's relaxation energy is its energy at the other's structure above its own minimum. Its phonon energy is from the cell's curvature along Q about that minimum, and its Huang–Rhys factor counts the phonons in its relaxation. A barrier on the curves is the least classical energy at which the two states meet, with the carrier at its band's edge. Tunnelling or a crossing off the line can make a real activation energy far lower, and a repulsive centre's field adds to it. Marcus's is (released − λ)²/4λ, for the mean relaxation energy λ, where the two are within twofold. A capture is inverted if it releases more than the final charge's relaxation energy. Light's energies are vertical ones, between the level and that band's edge. They're given where they lie in the gap and both charges keep the carrier on the defect, and don't show that it glows. A width is at half height, for a Gaussian. It takes one vibration along the line for all those in the cell, and so is narrower than they would give wherever soft and stiff ones both take part. A cross-section is for direct capture by many phonons alone, into one final structure, and is the coefficient over √(3kT/m), with the density-of-states mass. It leaves out capture through excited or hydrogen-like states, other vibrations, Auger capture and light, so a real one can be far larger. The carrier is taken to be in its band, though many oxides trap holes by themselves. A host's atom between the sites, with an empty site beside it, has sometimes just swung aside by about 1 Å, with its bonds whole. A small v is a vacancy.", "notes_with_values_in_HSE06_unless_they_name_another_method": ["In this host HSE06 traps a hole with no defect, about 0.11 eV from its band's edge. So a defect binds one only by as much as its level is deeper than that.", "Some of these results are doubtful; see the notes after them."], "band_gap_eV": {"HSE06": 5.72, "DD-r²SCAN": 6.58, "HISS": 6.58, "r²SCAN": 4.59}, "level_above_valence_band_eV": {"HSE06": 2.3, "DD-r²SCAN": 2.48, "HISS": 2.74, "r²SCAN": 1.33}, "distance_between_the_minima_u½Å": {"HSE06": 6.12, "DD-r²SCAN": 6.1, "HISS": 6.08, "r²SCAN": 6.1}, "longest_move_of_an_atom_Å": {"HSE06": 0.8, "DD-r²SCAN": 0.8, "HISS": 0.81, "r²SCAN": 0.79}, "part_of_each_relaxation_energy_from_ions_beyond_the_cell_eV": 0.28, "states": [{"charge": 0, "net_spin_μB": 0, "structure_in_HSE06": "One N lies 0.64 Å from a 3-fold site of O, with 1 O at 1.48 Å, 2 Hf at 2.13 to 2.14 Å and 1 Sc at 2.17 Å. One Sc lies on a 7-fold site of Hf, with 6 O at 2.05 to 2.24 Å and 1 N at 2.17 Å. Those two atoms are 2.17 Å apart. Of the host's other atoms, these have drawn apart: Hf–O from 2.14 to 2.99 Å.", "relaxation_energy_eV": {"HSE06": 2.42, "DD-r²SCAN": 2.46, "HISS": 2.66, "r²SCAN": 1.78}, "phonon_energy_meV": {"HSE06": 73, "DD-r²SCAN": 71, "HISS": 77, "r²SCAN": 66}, "Huang_Rhys_factor": {"HSE06": 33.0, "DD-r²SCAN": 34.0, "HISS": 34.0, "r²SCAN": 26.0}}, {"charge": -1, "net_spin_μB": 1, "structure_in_HSE06": "One N lies on a 3-fold site of O, with 2 Hf at 2.08 Å, 1 Sc at 2.18 Å and 2 O at 2.62 to 2.63 Å. One Sc lies on a 7-fold site of Hf, with 6 O at 2.05 to 2.32 Å and 1 N at 2.18 Å. Those two atoms are 2.18 Å apart.", "relaxation_is_a_rough_one_from_an_extended_curve_in": "HSE06, HISS and r²SCAN", "relaxation_energy_eV": {"HSE06": 4.09, "DD-r²SCAN": 4.09, "HISS": 4.63, "r²SCAN": 3.91}, "phonon_energy_meV": {"HSE06": 37, "DD-r²SCAN": 37, "HISS": 39, "r²SCAN": 35}, "Huang_Rhys_factor": {"HSE06": 110.0, "DD-r²SCAN": 110.0, "HISS": 120.0, "r²SCAN": 110.0}}], "electron_capture": {"reaction": "N_O–Sc_Hf(0) + e⁻ → N_O–Sc_Hf(-1)", "centre": "neutral", "energy_released_eV": {"HSE06": 3.42, "DD-r²SCAN": 4.1, "HISS": 3.84, "r²SCAN": 3.26}, "barrier_rests_on_an_extended_curve_in": "HSE06, DD-r²SCAN, HISS and r²SCAN", "barrier_on_the_curves_eV": {"HSE06": 0.07, "DD-r²SCAN": 0.01, "HISS": 0.08, "r²SCAN": 0.06}, "Marcus's_barrier_eV": {"HSE06": 0.0, "DD-r²SCAN": 0.05, "HISS": 0.0}, "absorbed_light_that_frees_the_carrier_eV": {"DD-r²SCAN": 6.57, "HISS": 6.5}, "no_cross_section": "No usable electron–phonon coupling was obtained."}, "hole_capture": {"reaction": "N_O–Sc_Hf(-1) + h⁺ → N_O–Sc_Hf(0)", "centre": "attractive", "energy_released_eV": {"HSE06": 2.3, "DD-r²SCAN": 2.48, "HISS": 2.74, "r²SCAN": 1.33}, "barrier_on_the_curves_eV": {"HSE06": 0.01, "DD-r²SCAN": 0.0, "HISS": 0.0}, "Marcus's_barrier_eV": {"HSE06": 0.07, "DD-r²SCAN": 0.05, "HISS": 0.06}, "emitted_light_eV": {"HISS": 0.08}, "absorbed_light_that_frees_the_carrier_eV": {"DD-r²SCAN": 6.57}, "no_cross_section": "No usable electron–phonon coupling was obtained."}, "agreement_between_methods": {"the_level_lies": {"in the gap's lower half": "HSE06, DD-r²SCAN, HISS and r²SCAN"}, "the_lower_barrier_on_the_curves_is": {"the hole's": "HSE06 and HISS", "neither, within 0.05 eV or both too high": "DD-r²SCAN", "the electron's": "r²SCAN"}, "the_electron's_capture_is": {"not inverted": "HSE06, HISS and r²SCAN", "inverted": "DD-r²SCAN"}, "the_hole's_capture_is": {"not inverted": "HSE06 and r²SCAN", "inverted": "DD-r²SCAN and HISS"}, "range_of_λ_among_the_hybrids_as_percent_of_its_mean": 12}, "atoms_in_HSE06": {"orbital_that_takes_the_carrier": "By Löwdin's projections at x = 0.43 and one k-point, which can make like atoms differ, it has 52% on N1 (mostly p) and 23% on O1 (mostly p), and 1% on the half of the atoms that is furthest from the defect.", "bonds_and_near_distances_that_change_most_Å_from_0_to_-1": ["O1–N1 1.482 → 2.818", "Hf4–O1 2.986 → 2.105", "O4–Sc1 2.146 → 2.274", "O11–Hf4 2.039 → 2.162", "Hf3–O1 2.137 → 2.016", "Hf3–O10 2.152 → 2.264"], "columns": "atom | place at x = 0, in Å from the defect's middle | move to x = 1, in Å | moments at x = 0 and 1, in μB | Bader charges likewise", "nearest_atoms": ["Sc1 | -0.55 0.58 -0.73 | 0.12 -0.12 -0.01 | 0.00 0.02 | 2.12 2.15", "N1 | 0.55 -0.58 0.73 | -0.25 0.36 0.46 | 0.00 0.72 | -0.99 -1.26", "O1 | 0.70 -1.05 -0.66 | 0.02 -0.03 -0.80 | 0.00 0.02 | -0.97 -1.35", "O2 | 1.25 1.60 -0.47 | 0.06 -0.04 0.00 | 0.00 0.00 | -1.35 -1.35", "O3 | -1.17 1.98 -2.19 | 0.04 -0.03 0.00 | 0.00 0.00 | -1.41 -1.41", "Hf1 | -0.90 -1.73 1.80 | -0.05 -0.01 0.07 | 0.00 0.05 | 2.73 2.72", "Hf2 | 2.00 0.88 1.34 | 0.04 0.04 0.07 | 0.00 0.04 | 2.72 2.71", "O4 | -1.59 2.02 0.47 | 0.02 0.00 -0.01 | 0.00 0.01 | -1.41 -1.40", "O5 | -2.09 -0.67 0.26 | -0.01 -0.03 0.01 | 0.00 0.01 | -1.41 -1.41", "O6 | -1.49 -0.61 -2.39 | -0.15 -0.01 -0.01 | 0.00 0.00 | -1.41 -1.41", "O7 | 3.20 -0.67 0.23 | -0.11 0.01 0.00 | 0.00 0.01 | -1.39 -1.41", "O8 | 0.76 -2.92 2.22 | 0.05 0.14 -0.09 | 0.00 0.03 | -1.36 -1.36", "O9 | -0.06 -0.90 3.56 | -0.15 -0.21 0.25 | 0.00 0.01 | -1.37 -1.36", "Hf3 | 2.47 -2.16 -1.08 | -0.07 0.03 -0.11 | 0.00 0.00 | 2.77 2.76", "Hf4 | -0.11 -1.77 -3.45 | 0.08 0.07 0.12 | 0.00 0.00 | 2.75 2.77", "O10 | 3.56 -3.19 0.47 | 0.00 0.01 -0.02 | 0.00 0.00 | -1.40 -1.41", "O11 | -0.71 -3.19 -4.78 | 0.02 0.01 0.02 | 0.00 0.00 | -1.39 -1.41"]}, "curves_in_HSE06": {"columns": "x | Q in u½Å | the cell's energy in eV above its own minimum, of N_O–Sc_Hf(0) | of N_O–Sc_Hf(-1). Brackets mark a point that the curve leaves out, as one charge's electrons are changing their state there or before it, and a dash one that wasn't obtained.", "points": ["-0.26 | -1.61 | 2.674 | –", "-0.21 | -1.29 | 1.455 | –", "-0.15 | -0.92 | 0.624 | –", "-0.11 | -0.69 | 0.317 | (3.907)", "0.00 | 0.00 | 0.000 | (3.450)", "0.14 | 0.87 | 0.266 | 2.727", "0.29 | 1.75 | 0.774 | 1.854", "0.43 | 2.62 | 1.284 | 1.186", "0.57 | 3.50 | 1.691 | 0.707", "0.71 | 4.37 | 1.948 | 0.350", "0.86 | 5.25 | 2.049 | 0.100", "1.00 | 6.12 | 2.140 | 0.000", "1.18 | 7.20 | 2.474 | 0.212", "1.29 | 7.87 | 2.943 | 0.641", "1.40 | 8.58 | 3.774 | 1.450", "1.51 | 9.23 | 4.988 | 2.659"]}, "host_crystal": {"primitive_cell_Å": ["5.1136 0.0000 -0.0068", "0.0000 5.1816 0.0000", "-0.8647 0.0000 5.2237"], "supercell_matrix": [[-1, 2, -1], [1, 2, 1], [2, -1, -1]], "nearest_image_Å": 12.4, "means_over_directions_in_r²SCAN": {"optical_permittivity": 4.55, "static_permittivity": 17.6, "mean_longitudinal_optical_phonon_meV": 83}, "masses_of_one_band_and_valley_in_HSE06": {"electron": {"density_of_states": 1.6, "harmonic_mean": 1.3}, "hole": {"density_of_states": 3.1, "harmonic_mean": 2.7}}}, "notes_on_the_results": {"notes_with_values_in_HSE06_unless_they_name_another_method": ["N_O–Sc_Hf(0) is never the lowest charge (a negative U), by at least 0.07 eV: +1 and -2 are equal at 2.15 eV from the valence band's edge, though their lowest states and its own aren't all on one kind of site.", "At the other charge's structure N_O–Sc_Hf(0) has a lower electronic state than the one whose values are given: by 0.86 eV in HSE06 (net spin 2 μB), 1.14 eV in DD-r²SCAN (net spin 2 μB), 1.11 eV in HISS (net spin 2 μB) and 0.65 eV in r²SCAN (net spin 2 μB).", "This N_O–Sc_Hf(-1) lies 0.10 eV above the lowest that was found at that charge, which lies on site 1 of O's 2 kinds (4 Hf at a mean 2.20 Å in the crystal). The level between the two charges' lowest states, which needs a change of site, is at 2.20 eV from the valence band's edge.", "N_O–Sc_Hf(-1) is never the lowest charge (a negative U), by at least 0.12 eV: +1 and -2 are equal at 2.15 eV from the valence band's edge, though their lowest states and its own aren't all on one kind of site.", "In HSE06, DD-r²SCAN, HISS and r²SCAN an atom moves by over 0.6 Å, so one straight vibration describes the change only roughly.", "In DD-r²SCAN the carrier changes its orbital on the defect between the minima. The curves keep to one orbital, so barriers beyond that change are less sure."]}, "run_times": ["HSE06 relaxation and search for lower electronic states in our DFT code, 4 runs (144 atoms): 31 to 53 s each on one H100.", "HSE06 in our DFT code: both charges' relaxations, the points of both curves, and the searches for lower electronic states (144 atoms): 329 s on one H100.", "HSE06 relaxation of the perfect supercell, and band edges in the primitive cell, in our DFT code (144 atoms): 19 s on one H200.", "HSE06 electron–phonon couplings with the band edges in our DFT code (144 atoms): 67 s on one H100.", "DD-r²SCAN in our DFT code: both charges' relaxations, the points of both curves, and the searches for lower electronic states (144 atoms): 423 s on one H100.", "DD-r²SCAN relaxation of the perfect supercell, and band edges in the primitive cell, in our DFT code (144 atoms): 17 s on one H200.", "HISS in our DFT code: both charges' relaxations, the points of both curves, and the searches for lower electronic states (144 atoms): 523 s on one H100.", "HISS relaxation of the perfect supercell, and band edges in the primitive cell, in our DFT code (144 atoms): 49 s on one H200.", "r²SCAN in our DFT code: both charges' relaxations, the points of both curves, and the searches for lower electronic states (144 atoms): 1,526 s on 32 vCPUs (AMD EPYC 9755).", "r²SCAN relaxation of the perfect supercell, and band edges in the primitive cell, in our DFT code (144 atoms): 20 s on 32 vCPUs (AMD EPYC)."]}